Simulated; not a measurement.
{"formula": "CoGa2F9", "space_group": "C2/m", "property": "band gap", "method": {"name": "HSE06, without phonons or spin–orbit coupling", "program": "dft", "known_error": "In our tests on 44 magnetic insulators of 3d metals, HSE06 missed the measured gap, mostly an edge of absorption, by 0.7 eV on average, and was usually too wide."}, "notes": ["Whether the gap is direct is judged in the zone of the magnetic cell, which is twice as large as the crystal's primitive cell and folds its bands.", "Excitations within a partly filled d shell can absorb light far below this gap.", "The remaining notes are on the crystal's structure and ground state.", "r²SCAN+U can choose the wrong magnetic order, or give one to a crystal that really has none.", "With a U, an order of the d orbitals can distort a crystal far more than it really does."], "values": {"band_gap_eV": 4.13, "gap_type": "indirect, but nearly direct", "least_direct_gap_eV": 4.15, "sizes_of_the_largest_moments_within_atomic_spheres_μB": {"Co": 3.22, "F": 0.12}}, "structure": {"cell": {"a": 9.239, "b": 5.349, "c": 6.539, "beta": 90.27}, "sites": [["Co", "2a", 0, 0, 0], ["Ga", "4i", 0.3324, 0, 0.3348], ["F", "2d", 0, 0.5, 0.5], ["F", "4f", 0.25, 0.25, 0.5], ["F", "4i", 0.1554, 0, 0.1797], ["F", "8j", 0.0939, 0.2539, 0.8373]], "relaxed_in": "r²SCAN+U (U = 2.3 eV on Co)", "starting_structure": "a calculated one, made by putting other elements into a structure from the Materials Project or the Crystallography Open Database and relaxing it with the learned potential PET-OMat"}, "ground_state": {"method": "r²SCAN+U", "program": "dft", "energy_above_hull_meV_per_atom": 37, "band_gap_eV": 2.47, "magnetic_order": "antiferromagnetic"}, "notes_on_the_results": {"notes": ["The remaining notes are on the crystal's structure and ground state.", "The crystal's relaxation began in space group P-3m1 with 12 atoms in the primitive cell, and didn't keep that symmetry."]}, "run_times": {"this_property": ["HSE06 single point with band energies (24 atoms, 24 k-points, bands at 6 k-points, spin-polarised): 87 s on 16 vCPUs (AMD EPYC)."]}}